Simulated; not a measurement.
{"formula": "Ba4Ag2In", "space_group": "R-3m", "property": "electric field gradients and quadrupole couplings", "method": {"name": "r²SCAN", "program": "dft", "known_error": "In our tests on 74 crystals, none a known magnet or with a U, 83 quadrupole couplings lay typically 10% from the measured ones, but small ones can be far off, and in four salts with nearly degenerate d orbitals Fe's Mössbauer splittings were mostly 1.6 to 3 times too large."}, "notes": ["The gradients are for atoms at rest. Vzz is the tensor's principal value of largest size. A coupling is the size of eQVzz/h, for the isotope's tabulated quadrupole moment Q (Stone, IAEA, INDC(NDS)-0833, 2021). A site's number counts its element's sites in the structure's order.", "Spin–orbit coupling is left out, which can move the gradients at and beside In. In our tests it moved some heavy elements' by next to nothing, and Bi's in Bi₂Se₃ by over half.", "The gradients are those of the magnetic state, whose order, uneven filling of the orbitals or slight distortion can give a site a gradient or an asymmetry that the structure's symmetry forbids. Where it makes a site's atoms differ, the largest is given. An NQR line leaves out the hyperfine field of that order, which would split it."], "caution": "Some of these results are doubtful; see the notes after them.", "structure": {"cell": {"a": 5.881, "c": 28.422}, "sites": [["Ba", "6c", 0, 0, 0.1241], ["Ba", "6c", 0, 0, 0.3751], ["Ag", "6c", 0, 0, 0.2505], ["In", "3a", 0, 0, 0]], "relaxed_in": "r²SCAN", "starting_structure": "a calculated one from the Alexandria database"}, "values": {"sites": {"Ba1": {"Vzz_1e21_V_per_m2": -6.59, "asymmetry": 0.0, "isotope": "137Ba", "quadrupole_coupling_size_MHz": 37.6, "highest_NQR_line_MHz": 18.8}, "Ba2": {"Vzz_1e21_V_per_m2": 7.19, "asymmetry": 0.0, "isotope": "137Ba", "quadrupole_coupling_size_MHz": 41.1, "highest_NQR_line_MHz": 20.5}, "Ag": {"Vzz_1e21_V_per_m2": -0.48, "asymmetry": 0.0}, "In": {"Vzz_1e21_V_per_m2": 1.94, "asymmetry": 0.0, "Vzz_axis": "along c (towards a neighbouring Ba)", "isotope": "115In", "quadrupole_coupling_size_MHz": 36.3, "highest_NQR_line_MHz": 6.05}}}, "ground_state": {"method": "r²SCAN", "program": "dft", "energy_above_hull_meV_per_atom": 52, "magnetic_order": "ferromagnetic", "kind_of_order_is_decided_in_this_method": false}, "notes_on_the_results": {"notes": ["By Löwdin's projections, In's p orbital along the axis of Vzz holds 0.76 electrons, and the two across it 0.79 each on average. These counts move charge from anions to cations, so they compare only between sites with like neighbours, and to about 0.03 electron. In our tests an imbalance of under 0.2 electron followed the gradient poorly.", "At Ba1, Ba2 and Ag, a coarser mesh of k-points may change the gradient by up to a quarter, or by 0.04 × 10²¹ V/m² where it is small.", "The remaining notes are on the crystal's structure and ground state.", "DFT often gives a metal weak moments that the real one lacks, so this one's may not be real."]}, "run_times": {"this_property": ["r²SCAN single point with electric field gradients, 2 runs (7 atoms, spin-polarised): 47 s (864 k-points) and 69 s (1,372 k-points) on 16 vCPUs (AMD EPYC).", "r²SCAN single point (7 atoms, 338 k-points, spin-polarised): 76 s on 4 vCPUs (Intel Xeon).", "Together these used 36 vCPU-minutes."]}}